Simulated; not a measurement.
{"formula": "Cr2Sb3", "space_group": "C2/m", "property": "orbital make-up of the electronic states", "method": {"name": "r²SCAN, with Löwdin's projections of the states", "program": "our DFT code", "known_error": "In our tests on 61 crystals, our DFT code and VASP agreed within 0.05 eV on a centre and 1 point on a share nine times in ten, but another choice of orbitals often changes a share by 10 to 60% of itself, and typically moves a centre by 0.1 eV, or by 0.3 for an early metal's d and 0.7 for a metal's p."}, "notes": ["Our DFT code projects the states on free atoms' orbitals, made orthogonal by Löwdin's method, and our own script averages over energy, so counts and shares are approximate.", "A shell's centre is the mean energy of the middle 80% of its filled states, over all its element's atoms, and its marks are the means around their 10% and 90% points. Its count includes its share of the bonds, so a formally empty shell has one too.", "Energies are from the Fermi level, and states are counted down to −17 eV. A shell may have gaps between its marks, so its centre is a mean and needn't be a level. Weight in a distant band can pull a mark far out, and the centre too.", "Densities of states are of both spins, and are converged to about 5%, except beside narrow peaks and in dips. Those at the Fermi level are averaged over about 0.1 eV, so beside a steep edge they take in its tail.", "The rest of the states lies in shells that aren't named, such as most elements' outer s, or in no orbital, as between the atoms. Most metals' empty p shells aren't projected on, so their neighbours' counts and shares take in part of that weight.", "These states are calculated without spin–orbit coupling, which would split Sb 5p.", "The remaining notes are on the crystal's structure and ground state.", "r²SCAN puts the magnetic metals Cr, Fe and Co too low in energy beside many of their compounds, so one that has been made can seem unstable, most of all where that element is among its competing phases.", "r²SCAN can give a metal moments that are too large, or that the real one lacks, and can choose the wrong order.", "r²SCAN's large moments on Cr made several metals' volumes over 5% too large in our tests."], "caution": "The crystal's structure or ground state is in some doubt; see the notes after the results.", "structure": {"cell": {"a": 13.386, "b": 4.084, "c": 9.261, "beta": 113.66}, "sites": [["Cr", "4i", 0.1105, 0, 0.3304], ["Cr", "4i", 0.2376, 0, 0.126], ["Sb", "4i", 0.1116, 0, 0.8059], ["Sb", "4i", 0.3372, 0, 0.4514], ["Sb", "4i", 0.3984, 0, 0.8698]], "relaxed_in": "r²SCAN", "starting_structure": "a guess, made by putting other elements into a known structure and scaling its cell"}, "values": {"filled_shells": {"Cr 3d": {"electrons_per_atom": 5.0, "centre_eV": -2.09, "lower_mark_eV": -4.1, "upper_mark_eV": -0.9}, "Sb 5s": {"electrons_per_atom": 1.7, "centre_eV": -9.38, "lower_mark_eV": -11.1, "upper_mark_eV": -5.5}, "Sb 5p": {"electrons_per_atom": 3.5, "centre_eV": -2.88, "lower_mark_eV": -5.7, "upper_mark_eV": -0.8}}, "states_at_the_fermi_level_per_eV_per_atom": 0.35, "mean_states_per_eV_per_atom_in_ranges_from_the_fermi_level": {"−1.5 to 0 eV": 0.68, "−0.3 to 0 eV": 0.39, "0 to 0.3 eV": 0.34, "0 to 1.5 eV": 0.52}, "shares_at_the_fermi_level_percent": {"Sb 5p": 51, "Cr 3d": 41, "Sb 5s": 4, "the rest": 4}, "states_at_the_fermi_level_per_eV_per_atom_of_its_element": {"Cr 3d": 0.35, "Sb 5s": 0.021, "Sb 5p": 0.3}}, "ground_state": {"method": "r²SCAN", "program": "our DFT code", "energy_above_hull_meV_per_atom": 115, "magnetic_order": "antiferromagnetic"}, "notes_on_the_results": {"notes": ["Within 1.5 eV of the Fermi level the density of states, per eV and atom and averaged over about 0.1 eV, is highest (1.26) at the lower end of that range. Within 1.5 eV of the Fermi level it is lowest (0.26) at +0.30 eV.", "The remaining notes are on the crystal's structure and ground state.", "The crystal's relaxation moved far from the starting structure."]}, "run_times": {"this_property": ["Our DFT code, r²SCAN single point with density of states (20 atoms, 108 k-points, 768-point k-mesh for the density of states, spin-polarised): 9.4 min on 16 vCPUs (AMD EPYC)."]}}